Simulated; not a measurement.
{"formula": "CaCl2F2", "space_group": "C2/m", "property": "spin–orbit splittings at the band edges", "method": {"name": "r²SCAN with spin–orbit coupling", "program": "dft", "known_error": "In our tests on 11 semiconductors with no atom heavier than tellurium, r²SCAN's split-off energies were typically 5% under the measured ones (in Carrier and Wei, arXiv:cond-mat/0403409), while its gaps are usually too narrow, and its spin splittings have had only one test against measurement (Sakano et al., arXiv:1205.3005)."}, "notes": ["The bands, and so the gap, were made self-consistent with spin–orbit coupling, with no atom moved.", "The crystal has an inversion, which with time reversal keeps every level twofold, so no band's spins are split.", "Coordinates of k are in the reciprocal axes of the conventional cell.", "The remaining notes are on the crystal's structure and ground state.", "The gap of a halide in r²SCAN+rVV10 is typically 25 to 35% too narrow, by our tests."], "structure": {"cell": {"a": 6.397, "b": 3.678, "c": 8.191, "beta": 97.96}, "sites": [["Ca", "2a", 0, 0, 0], ["Cl", "4i", 0.0923, 0, 0.6098], ["F", "4i", 0.3156, 0, 0.8957]], "relaxed_in": "r²SCAN+rVV10", "starting_structure": "a calculated one from the Alexandria database"}, "values": {"r²SCAN_gap_without_the_coupling_eV": 3.01, "r²SCAN_gap_with_the_coupling_eV": 3.01, "valence_top_at": "near k = (0.44, 0, 0.17)", "conduction_bottom_at": "zone-boundary point k = (0, 0, 0.5)", "valence_spin_splitting_meV": 0, "valence_spin_splitting_coefficient_α_eV_Å": 0, "conduction_spin_splitting_meV": 0, "conduction_spin_splitting_coefficient_α_eV_Å": 0}, "ground_state": {"method": "r²SCAN+rVV10", "program": "dft", "energy_above_hull_meV_per_atom": 114, "magnetic_order": "none"}, "notes_on_the_results": {"notes": ["Without the coupling, neither edge is a threefold level that lies clear of the other bands, so no split-off energy is given."]}, "run_times": {"this_property": ["r²SCAN single point, 2 runs (5 atoms): 6 s (96 k-points) and 12 s (400 k-points) on 4 vCPUs (Intel Xeon).", "r²SCAN single point with band energies, 2 runs (5 atoms, 96 k-points): 7 s (bands at 43 k-points) and 8 s (bands at 173 k-points) on 4 vCPUs (Intel Xeon).", "r²SCAN+SOC single point with band energies (5 atoms, 96 k-points, with a search for the band edges over many further k-points): 7 s on 16 vCPUs (Intel Xeon).", "Together these used 4.1 vCPU-minutes."]}}